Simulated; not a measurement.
{"formula": "Al2W3O12", "space_group": "Pbcn", "property": "the electronic and static permittivities, Born charges and optical vibrations at Γ", "method": {"name": "the dielectric response, starting from the crystal as relaxed in HSE06", "program": "our DFT code", "run_in": "HSE06", "as_run": ["Our DFT code calculated the response to a field and the vibrations at Γ by perturbation theory in HSE06, for the relaxed crystal. The force constants come from a coarser k-mesh than usual, and are corrected by the change that r²SCAN shows between the two."], "by_quantity": ["birefringence: HSE06, of the electrons alone, at long wavelengths; in size", "refractive index: HSE06, of the electrons alone, at long wavelengths"], "in_general": "Perturbation theory gives the electronic permittivity and, except in most magnets, the Born charges. Where it can't take the ground state's functional, another stands in. Harmonic vibrations give the ions' part. Against measurements, r²SCAN's electronic permittivity was typically 5% off (HSE06's 2%), at worst 31% high or 66% low, and the top frequency 3%. Across 120 crystals, r²SCAN's static permittivity was typically 4% off below 20, and 21% above. Our DFT code gives the electrons' response and force constants. A repeat uses VASP. Our own scripts take slopes where runs give only forces or Berry phases, impose symmetry and sum rules, find the modes, and apply Gonze and Lee's formulas."}, "notes": ["Our DFT code calculated the response to a field and the vibrations at Γ by perturbation theory in HSE06, for the relaxed crystal. The force constants come from a coarser k-mesh than usual, and are corrected by the change that r²SCAN shows between the two."], "values": {"electronic_permittivity": 2.75, "static_permittivity": 5.9, "refractive_index": 1.657, "birefringence": 0.018, "lowest_optical_vibration_at_Γ_in_cm⁻¹": 43, "highest_vibration_at_Γ_without_the_longitudinal_shift_in_cm⁻¹": 1080, "highest_vibration_at_Γ_with_the_longitudinal_shift_in_cm⁻¹": 1080}, "structure": {"cell": {"a": 12.705, "b": 9.088, "c": 9.171}, "sites": [["Al", "8d", 0.1184, 0.2502, 0.033], ["W", "4c", 0, 0.5263, 0.25], ["W", "8d", 0.1445, 0.1068, 0.3845], ["O", "8d", 0.0228, 0.1847, 0.4339], ["O", "8d", 0.0682, 0.3623, 0.8753], ["O", "8d", 0.0916, 0.4134, 0.1582], ["O", "8d", 0.1394, 0.0851, 0.9124], ["O", "8d", 0.1647, 0.1416, 0.197], ["O", "8d", 0.2451, 0.1851, 0.4921]], "relaxed_in": "HSE06", "starting_structure": "a calculated one from the Materials Project"}, "notes_on_the_results": {"notes": ["Electronic permittivity ε∞, with the ions held: 2.71 along a, 2.77 along b and 2.75 along c, with a mean of 2.75. Well below the gap and above the vibrations, the mean gives a refractive index of 1.657, and the birefringence is 0.018.", "Born charges in e, as means over directions, with their range over an element's sites: Al +4.28, W +3.87 to +3.97, O −1.81 to −1.63.", "Static permittivity, with the ions free and the cell held: 5.72 along a, 5.98 along b and 5.93 along c, with a mean of 5.88. Of the 3.13 that the ions add to the mean, 0.48 comes from the vibration at 421 cm⁻¹ (kinetic energy 68% Al and 30% O) and 0.45 from that at 421 cm⁻¹ (70% Al and 27% O). The lowest vibration that adds 0.1 or more is at 363 cm⁻¹ (85% O and 11% W), and adds 0.17. The polar vibrations' mean frequency, weighted by what each adds and taken over inverse squares, is 399 cm⁻¹. That leaves out those under 129 cm⁻¹, which together add only 0.09.", "Optical vibrations at Γ, without the longitudinal shift, run from 43 to 1080 cm⁻¹, and number 201. The lowest one's kinetic energy is 81% O and 19% W, and the highest one's 100% O. With the field that a long polar wave brings, the polar vibrations reach 1075 cm⁻¹ at most, so the highest frequency is still the 1080 of one that isn't polar."]}, "run_times": {"this_calculation": ["Our DFT code, HSE06 DFPT Γ-point phonons with their ground state (68 atoms, 4 k-points): 15 min on 32 vCPUs (AMD EPYC).", "Our DFT code, r²SCAN DFPT Γ-point phonons with their ground state, 2 runs (68 atoms): 2.5 min (4 k-points) and 4.5 min (8 k-points) on 16 vCPUs.", "Our DFT code, HSE06 single point (68 atoms, 4 k-points): 51 s on 16 vCPUs (AMD EPYC).", "Our DFT code, HSE06 DFPT permittivity and Born charges with their ground state (68 atoms, 4 k-points): 14 min on 32 vCPUs (AMD EPYC).", "Together these used 18 vCPU-hours."]}}